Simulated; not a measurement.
{"formula": "KMnS2", "space_group": "C2/c", "property": "band gap", "method": {"name": "HSE06, without phonons or spin–orbit coupling", "program": "dft", "known_error": "In our tests on 44 magnetic insulators of 3d metals, HSE06 missed the measured gap, mostly an edge of absorption, by 0.7 eV on average, and was usually too wide."}, "notes": ["The remaining notes are on the crystal's structure and ground state.", "r²SCAN can choose the wrong magnetic order, or give one to a crystal that really has none."], "caution": "The crystal's structure or ground state is in some doubt; see the notes after the results.", "values": {"band_gap_eV": 1.52, "gap_type": "direct", "valence_top_at": "Γ", "conduction_bottom_at": "Γ", "least_direct_gap_eV": 1.52}, "structure": {"cell": {"a": 8.237, "b": 10.07, "c": 5.961, "beta": 119.34}, "sites": [["K", "4e", 0, 0.1449, 0.25], ["Mn", "4e", 0, 0.514, 0.25], ["S", "8f", 0.2027, 0.4125, 0.1507]], "relaxed_in": "r²SCAN", "starting_structure": "a calculated one, made by putting other elements into a structure from the Materials Project or the Crystallography Open Database and relaxing it with the learned potential PET-OMat"}, "ground_state": {"method": "r²SCAN", "program": "dft", "energy_above_hull_meV_per_atom": 41, "band_gap_eV": 0.71, "magnetic_order": "antiferromagnetic"}, "notes_on_the_results": {"notes": ["The remaining notes are on the crystal's structure and ground state.", "The crystal's relaxation moved far from the starting structure."]}, "run_times": {"this_property": ["HSE06 single point with band energies (8 atoms, 36 k-points, bands at 4 k-points, spin-polarised): 32 s on 16 vCPUs (Intel Xeon)."]}}